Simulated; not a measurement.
{"formula": "YCo4B4", "space_group": "P4_2/nmc", "property": "magnetic ground state among collinear orders", "method": {"name": "r²SCAN", "program": "dft", "known_error": "On metals of V to Ni other than oxides and halides in our tests, it told rightly whether a magnet has a net moment or is an antiferromagnet in 82 of 96, made strong magnets' net moments 14% too large on average, and gave moments to 13 of 22 that have no magnetic order. Its competing phases and elements may have used one too. Put on one zero, their energies agreed within 0.13 meV per atom in nine of ten, but about one magnetic run in fifty ended in another state."}, "notes": ["The moments are spins alone, and a site's is that within a sphere whose radius is about 0.4 of its atom's shortest bond.", "A real form can lie above another if it is made at high pressure or temperature. DFT can also misrank two forms, as r²SCAN puts rutile above anatase, and hcp Co above bcc.", "r²SCAN puts the magnetic metals Cr, Fe and Co too low in energy beside many of their compounds, so one that has been made can seem unstable, most of all where that element is among its competing phases.", "r²SCAN can give a metal moments that are too large, or that the real one lacks, and can choose the wrong order."], "caution": "Some of these results are doubtful; see the notes after them.", "values": {"magnetic_order": "antiferromagnetic", "kind_of_order_is_decided_in_this_method": false, "net_moment_μB_per_formula_unit": 0.0, "site_moments_μB": {"Co": [0.79, -0.79, 0.65, -0.65, 0.59, -0.59]}, "list_of_orders": [{"order": "parallel spins", "energy_meV_per_magnetic_atom": 0}, {"order": "spins opposed in none of the Co–Co pairs at 2.45 Å, none at 2.53 Å, all at 2.55 Å, half at 2.98 Å and all at 5.36 Å", "energy_meV_per_magnetic_atom": 0.2}, {"order": "the ground state's order (spins opposed in none of the Co–Co pairs at 2.45 Å, none at 2.53 Å, half at 2.55 Å, half at 2.98 Å and all at 5.36 Å)", "energy_meV_per_magnetic_atom": 1.4}, {"order": "spins opposed in none of the Co–Co pairs at 2.45 Å, none at 2.53 Å, all at 2.55 Å, half at 2.98 Å and none at 5.36 Å", "energy_meV_per_magnetic_atom": 9.4}, {"order": "spins opposed in all of the Co–Co pairs at 2.45 Å, half at 2.53 Å, all at 2.55 Å, none at 2.98 Å and half at 5.36 Å", "energy_meV_per_magnetic_atom": 25}]}, "structure": {"origin_choice": 2, "cell": {"a": 4.995, "c": 6.929}, "sites": [["Y", "2a", 0.75, 0.25, 0.75], ["Co", "8g", 0.25, 0.5044, 0.6157], ["B", "8g", 0.25, 0.0743, 0.9098]], "relaxed_in": "r²SCAN", "starting_structure": "a calculated one from the Materials Project"}, "ground_state": {"method": "r²SCAN", "program": "dft", "energy_above_hull_meV_per_atom": 17}, "notes_on_the_results": {"notes": ["By their coarse meshes of k-points, the list's energies can be several meV off.", "The crystal lies 17 meV per atom above another structure of this formula, one built by analogy with a form of SmCo₄B₄, in space group P4_2/n.", "The magnetic order is undecided, since the lowest states are too close to rank with confidence. One of them has a net moment of 2.6 μB per formula unit, and the values are for another. Spins are parallel out to 2.45 Å, and opposed in 1/6 of the Co–Co pairs at 2.54 Å and in half at 2.97 Å.", "This is the lowest state found from 17 collinear starts. The list's distances and energies, per Co, are from rougher runs with fewer k-points, on the structure relaxed from parallel spins. With the two compared states relaxed and with the full k-points, this state lies 1.7 meV per Co below parallel spins. The list leaves out further states, from +17.3 up.", "In its magnetic order, a distortion strains the crystal by up to 0.5% and shifts atoms by up to 0.04 Å, which is averaged out in the structure that is given."]}}